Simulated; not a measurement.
{"formula": "BaSc(BO3)2", "space_group": "R-3", "property": "relaxed structure and formation energy", "method": {"name": "r²SCAN", "program": "dft", "known_error": "On oxides and halides in our tests, it missed measured formation enthalpies by 0.07 eV per atom and volumes by 1% on average. Its competing phases and elements may have used any of our builds. Put on one zero, their energies agreed within 0.13 meV per atom in nine of ten, but about one magnetic run in fifty ended in another state."}, "notes": ["A learned potential took the relaxation's first steps, and DFT finished it. No distortion of lower symmetry was looked for, except any that an order of spins or orbitals brings, so the crystal may be unstable against one.", "The hull is built from a list of measured and predicted phases of these elements, in the same method. Most of those were relaxed by a learned potential and then loosely by DFT, which in a few left the potential's cell as it was.", "In our tests the cohesive energies of 22 transition metals missed by 0.4 eV per atom on average, and a compound carries its elements' errors in proportion.", "The states at the Fermi level are averaged over about 0.1 eV.", "The formation energy is relative to bcc Ba, hcp Sc (ferromagnetic in r²SCAN, unlike the real metal; the moments lower that metal by about 40 meV per Sc atom), α-rhombohedral B and O₂ molecules.", "Our list of phases has no other structure of this formula, so none was compared.", "r²SCAN can give a metal moments that are too large, or that the real one lacks, and can choose the wrong order."], "caution": "Some of these results are doubtful; see the notes after them.", "structure": {"cell": {"a": 5.179, "c": 16.918}, "sites": [["Ba", "3a", 0, 0, 0], ["Sc", "3b", 0, 0, 0.5], ["B", "6c", 0, 0, 0.2395], ["O", "18f", 0.0334, 0.4767, 0.9081]], "relaxed_in": "r²SCAN", "before_relaxation": {"source": "a calculated one from the Alexandria database", "space_group": "R-3", "cell": {"a": 5.217, "c": 17.28}, "sites": [["Ba", "3a", 0, 0, 0], ["Sc", "3b", 0, 0, 0.5], ["B", "6c", 0, 0, 0.2384], ["O", "18f", 0.034, 0.4721, 0.9071]]}}, "values": {"formation_energy_eV_per_atom": -2.925, "energy_above_hull_meV_per_atom": 78, "cohesive_energy_eV_per_atom": 6.47, "band_gap_eV": 0.0, "states_at_fermi_level_per_eV_per_atom": 0.35, "unenhanced_sommerfeld_coefficient_mJ_per_K2_per_mol_of_atoms": 0.83, "density_g_per_cm3": 3.8, "volume_Å3_per_atom": 13.1, "magnetic_order": "ferromagnetic", "kind_of_order_is_decided_in_this_method": false, "net_moment_μB_per_formula_unit": 1.0, "dimensions_of_bonding": 3, "is_polar": false, "nearest_neighbours_Å": {"B–O": 1.36, "Sc–O": 2.08, "Ba–O": 2.85}, "neighbours": {"Ba": "12 O (6 at 2.85 and 6 at 3.20 Å)", "Sc": "6 O at 2.08 Å [ScO₆ octahedron]", "B": "3 O at 1.36 Å", "O": "1 B at 1.36 Å, 1 Sc at 2.08 Å (B–O–Sc 139°) and 2 Ba at 2.85 and 3.20 Å"}, "shortest_distances_of_other_pairs_Å": {"Ba–B": 3.39}, "lowest_mixture_of_other_formulas": [{"formula": "Ba2Sc2(B2O5)(BO3)2", "space_group": "C2/c", "share_of_atoms": 0.95, "formation_energy_eV_per_atom": -3.159, "structure_is_from": "the Materials Project"}, {"formula": "O2", "space_group": "C2/m", "share_of_atoms": 0.05, "formation_energy_eV_per_atom": -0.028, "structure_is_from": "the Materials Project"}], "energy_above_that_mixture_meV_per_atom": 78}, "notes_on_the_results": {"notes": ["Through its 12 O, Ba shares edges with 6 Ba, 6 Sc and 6 B. Through its 6 O, Sc shares edges with 6 Ba, and corners with 6 B. Through its 3 O, B shares edges with 3 Ba, and corners with 3 Sc.", "The magnetic order is undecided, since a rougher run with opposed spins, which are slight within the atomic spheres, ended near or below parallel spins and wasn't followed up.", "The crystal's carriers and moments are those of holes in its anions' p bands. A functional without exact exchange spreads such holes too far, and so can a hybrid on the same symmetric structure. A real crystal would probably trap them, on single anions or in bonds between two, and not be a magnetic metal."]}, "run_times": {"relaxation_and_ground_state": ["The learned potential PET-MAD, first guess at the structure, which DFT may not use (10 atoms): 15 s on 4 vCPUs (AMD EPYC).", "r²SCAN single point, 5 runs (10 atoms): from 12 s (81 k-points, spin-polarised) to 30 s (196 k-points, spin-polarised, light settings) on 4 vCPUs (Intel Xeon), summing to 1.7 min.", "r²SCAN single point, 6 runs: from 5 s to 11 s (both of those: 20 atoms, 98 k-points, spin-polarised, light settings) on 16 vCPUs, summing to 56 s.", "r²SCAN relaxation, 5 runs (10 atoms): from 5 s (320 k-points, 4 steps) to 20 s (320 k-points, spin-polarised, 6 steps) on 16 vCPUs, summing to 68 s.", "r²SCAN single point with band energies, 2 runs (10 atoms, 700 k-points, spin-polarised): 12 s (bands at 19 k-points) and 38 s (bands at 350 k-points) on 16 vCPUs (Intel Xeon).", "Together these used 54 vCPU-minutes."]}}